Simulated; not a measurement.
{"formula": "MgNH", "space_group": "P6/m", "property": "point defect", "of": {"defect": "P on N's site", "site_is_one_of": [["N", "6j", 0.1376, 0.632, 0], ["N", "6k", 0.0756, 0.3459, 0.5]]}, "method": {"name": "r²SCAN supercell at one k-point, searched from several starting structures in PBEsol, corrected for its size, and set against HSE06's band edges", "program": "VASP 6.6.1, with our DFT code for the band edges and the permittivity, and pydefect 0.10.1 for the correction"}, "notes": ["Charges from +4 to −2 were calculated, in a supercell of 108 atoms whose images lie 11.0 Å apart. There, at one mean-value k-point, away from Γ, VASP relaxed 23 defect structures with PBEsol, and then, with r²SCAN, the best at each charge that the defect held. A relaxation stops, often at its first step in the second functional, once it is predicted to gain under 4 meV more in the first or 8 meV in the second, and that gain is counted. One that runs out of steps may have up to 50 meV left. The size correction (after Kumagai and Oba) uses a static permittivity of 5.3 to 7.4 by axis.", "The remaining notes are on the crystal's structure and ground state.", "A real form can lie above another if it is made at high pressure or temperature. DFT can also misrank two forms, as r²SCAN puts rutile above anatase, and hcp Co above bcc.", "The gap in r²SCAN is typically 20 to 30% too narrow, by our tests."], "caution": "Some of these results are doubtful; see the notes after them.", "values": {"stable_charges": null, "transition_levels": null, "formation_energy_with_fermi_level_at_valence_band_top_eV": null, "formation_energy_with_fermi_level_in_mid_gap_eV": null}, "structure": {"cell": {"a": 11.551, "c": 3.683}, "sites": [["Mg", "6j", 0.0709, 0.4269, 0], ["Mg", "6k", 0.1342, 0.7181, 0.5], ["N", "6j", 0.1376, 0.632, 0], ["N", "6k", 0.0756, 0.3459, 0.5], ["H", "6j", 0.2377, 0.6649, 0], ["H", "6k", 0.0571, 0.2493, 0.5]], "relaxed_in": "r²SCAN", "starting_structure": "a measured one from the Crystallography Open Database"}, "ground_state": {"method": "r²SCAN", "program": "our DFT code", "energy_above_hull_meV_per_atom": 6, "magnetic_order": "none"}, "notes_on_the_results": {"notes": ["The band edges are HSE06's, by our DFT code, 3.5 eV apart. Aligned by the mean electrostatic potential, HSE06's valence-band top lies 0.62 eV below r²SCAN's, and its conduction-band bottom 0.13 eV above r²SCAN's, whose gap is 2.76 eV with the supercell's settings. Unless it is said below, a deep level stays put while those edges move, so its depth changes by that edge's shift.", "The defect's levels aren't settled, since the perfect crystal itself may gain by the distortion that the defect sets off.", "What follows is what came out all the same, and none of it is settled. As the Fermi level rises through the gap, the defect's charge goes from +4 to +2, then +1, then 0. (+4/+2) lies 0.67 eV above the valence-band top and 2.84 eV below the conduction-band bottom. It takes more than one electron at once (negative U), and there the charge +3 lies 0.47 eV higher. (+2/+1) lies 0.86 eV above the valence-band top and 2.65 eV below the conduction-band bottom. (+1/0) lies 1.00 eV above the valence-band top and 2.51 eV below the conduction-band bottom: its hole traps itself on a single P (one with 1 H and 4 Mg neighbours). That comes from the closed shell's own orbital, counted from the band edge, which avoids the self-interaction that spreads such a carrier. This level moves with that edge, so HSE06's shift is no part of its depth.", "At a charge of 0, it has 1 H at 1.41 Å, where N had 1 H at 1.03 Å, and lies 0.4 Å off the site, and one H atom has moved 0.8 Å away from the defect's site. At a charge of +2, it has 1 H at 1.41 Å, where N had 1 H at 1.03 Å, and lies 0.7 Å off the site, and one H atom has moved 1.4 Å towards the defect's site. At a charge of +4, it has 1 H at 1.44 Å and 2 N at 1.71 Å, where N had 1 H at 1.03 Å, and lies 1.9 Å off the site, and one Mg atom has moved 2.2 Å away from the defect's site. At a charge of +1 the defect has the trapped hole. 58% of its orbital is on one P, with 20% in all on two N nearby. The P's bond to H, of 1.41 Å, shortens by 0.01 Å, and its 4 bonds to Mg, of 2.45 to 2.56 Å, lengthen by between 0.04 and 0.17 Å.", "Formation energy, not settled: 2.53 eV with the Fermi level in mid-gap (−0.67 eV at the valence-band top and 2.53 eV at the conduction-band bottom), with chemical potentials, counted from the elements at 0 K, of −1.96 eV for P and −1.03 eV for N, in equilibrium with N₂ gas at 1000 K and 1 bar, solid Mg₃N₂ from the Materials Project and solid Mg₂PN₃ from the Materials Project. By these energies the crystal can't form from H₂ and N₂ at 1000 K and 1 bar (−0.71 eV for H and −1.03 eV for N), so the growth that needs the least of those gases is taken, whether or not it is the best. Where the energy is below zero, the defect would form until it had moved the Fermi level.", "At a charge of +4 the defect can capture an electron from the conduction-band bottom, which frees 2.37 eV. Its luminescence isn't settled, since its levels aren't, so these numbers are only for information. The atoms then move, by 4.2 amu^½ Å in mass-weighted distance, and give 1.24 eV to phonons, so the emission peaks at 1.13 eV. Of that relaxation, 0.45 eV is the correction for the cell's size, mostly for the ions' polarisation beyond it. The motion and its forces are only those within the cell. By the forces that set off that motion, the phonons' mean energy is 40 meV, and so the Huang–Rhys factor is 31. That makes the band 0.52 eV wide at half its height in the cold, and 0.65 eV at 300 K. The two states' parabolas cross 0.26 eV up, which is the classical barrier to capture without light. Any error in HSE06's gap passes into these energies. This capture is at the level (+4/+3), 1.14 eV above the valence-band top and 2.37 eV below the conduction-band bottom. That isn't among the levels above, since the state at a charge of +3 misses being stable by 0.47 eV where it comes nearest. In that state, with one unpaired electron and 70% of the atoms' spin on four N, one P and two Mg, it has 1 H at 1.45 Å and 2 N at 1.71 to 1.75 Å, where N had 1 H at 1.03 Å, and lies 2.0 Å off the site, and one Mg atom has moved 2.5 Å away from the defect's site.", "It didn't settle on every site, so a lower one may have been missed.", "No charge more positive than +4 was calculated, though it may reach one, so a level may be missing, and the formation energy too high. An electron that might trap itself beside it wasn't sought. Only the nearest neighbours are listed, so longer bonds may be left out.", "The remaining notes are on the crystal's structure and ground state.", "The crystal lies 6 meV per atom above another structure of this formula, one from our own calculations in space group Pnma."], "on_the_method": {"known_error": "This sort of defect wasn't checked systematically, but donors' levels deeper than 0.1 eV were 0.4 eV from measured ones on average, and anion vacancies' 0.6 eV; formation energies were 0.5 eV off for Schottky and Frenkel pairs, nearly all in halides, and a like calculation of neutral oxygen vacancies was 0.8 eV off."}}, "run_times": {"this_property": ["Our DFT code, r²SCAN single point (36 atoms, 24 k-points): 11 s on 4 vCPUs (Intel Xeon).", "Our DFT code, HSE06 single point with band energies (36 atoms, 24 k-points, bands at 4 k-points): 2.4 min on 16 vCPUs (Intel Xeon).", "Our DFT code, r²SCAN single point with band energies (36 atoms, 72 k-points, bands at 4 k-points): 7 s on 16 vCPUs (AMD EPYC).", "Our DFT code, r²SCAN DFPT Γ-point phonons, permittivity and Born charges with their ground state (36 atoms, 72 k-points, further k-points of its own for the field's response): 1.7 min on 16 vCPUs (AMD EPYC).", "pydefect, finite-size charge corrections, 33 runs: 2 to 7 s each on 4 vCPUs, summing to 1.7 min.", "Its runs, timed or not, include those on the perfect crystal, and any on an element, but not those behind its hull of competing phases."]}}